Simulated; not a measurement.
{"formula": "RhAuBi4", "space_group": "P4/mmm", "property": "Mössbauer parameters", "of": {"nucleus": "197Au"}, "method": {"name": "r²SCAN+rVV10", "program": "dft", "known_error": "Those of linear gold(I) were 11 to 38% too small, and those of square-planar gold(III) up to 1.9 mm/s off, most of all where the measured one is near zero."}, "notes": ["Spin–orbit coupling is left out, which can move the gradients at and beside Au and Bi. In our tests it moved some heavy elements' by next to nothing, and Bi's in Bi₂Se₃ by over half."], "structure": {"cell": {"a": 4.793, "c": 6.881}, "sites": [["Rh", "1a", 0, 0, 0], ["Au", "1d", 0.5, 0.5, 0.5], ["Bi", "4i", 0, 0.5, 0.2361]], "relaxed_in": "r²SCAN+rVV10", "starting_structure": "a calculated one from the Alexandria database"}, "values": {"sites": {"Au": {"isomer_shift_mm_per_s": null, "quadrupole_splitting_mm_per_s": -0.2, "Vzz_1e21_V_per_m2": -1.85, "asymmetry": 0, "Vzz_axis": "along c"}}}, "ground_state": {"method": "r²SCAN+rVV10", "program": "dft", "energy_above_hull_meV_per_atom": 30, "magnetic_order": "none"}, "notes_on_the_results": {"notes": ["The parameters are for atoms at rest. Velocities are for the γ ray of 77.3 keV. The splitting has the sign of eQVzz, for the ground level's tabulated quadrupole moment Q of +547 mb (Stone, IAEA, INDC(NDS)-0833, 2021).", "At Au the isomer shift comes out as +1.81 mm/s.", "At Au, a coarser mesh of k-points changes the quadrupole splitting by 0.04 mm/s.", "By Löwdin's projections in the DFT code, Au's d orbitals hold 9.65 electrons, and dxy + dx²−y² − (dxz + dyz)/2 − dz² is +0.02, with z along the axis of Vzz. These counts move charge from anions to cations, so they compare only between sites with like neighbours, and to about 0.03 electron. A positive imbalance makes Vzz more positive, but uneven p orbitals, which aren't counted, often outweigh it.", "The isomer shift is against a source in Pt, from the density at the nucleus by a straight line that is fitted to the measured shifts of 12 sites. It misses those by nearly a fifth of their range, so the shift isn't given as a value."]}, "run_times": {"this_property": ["r²SCAN+rVV10 single point with electric field gradients (6 atoms, 2,592 k-points): 76 s on 4 vCPUs (Intel Xeon).", "r²SCAN+rVV10 single point with electric field gradients on a coarser k-mesh as a check (6 atoms, 1,210 k-points): 44 s on 4 vCPUs (Intel Xeon).", "r²SCAN+rVV10 single point (6 atoms, 576 k-points): 19 s on 4 vCPUs (AMD EPYC).", "Together these used 9.3 vCPU-minutes."]}}